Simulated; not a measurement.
{"formula": "AgPdTi2F11", "space_group": "C2/m", "property": "magnetic ground state among collinear orders", "method": {"name": "r²SCAN", "program": "dft", "known_error": "On insulators without a U in our tests, it told rightly whether a magnet has a net moment or is an antiferromagnet in 124 of 135, missed measured ordered moments by 0.4 μB on average, and gave an order to 9 of 22 that really have none. Its competing phases and elements may have used one too. Put on one zero, their energies agreed within 0.13 meV per atom in nine of ten, but about one magnetic run in fifty ended in another state."}, "notes": ["The moments are spins alone, and a site's is that within a sphere whose radius is about 0.4 of its atom's shortest bond.", "A label such as F3 counts that element's sites, in the structure's order."], "caution": "Some of these results are doubtful; see the notes after them.", "structure": {"cell": {"a": 9.153, "b": 6.783, "c": 7.443, "beta": 116.29}, "sites": [["Ag", "2a", 0, 0, 0], ["Pd", "2c", 0, 0, 0.5], ["Ti", "4i", 0.493, 0, 0.7641], ["F", "2d", 0, 0.5, 0.5], ["F", "4g", 0, 0.3392, 0], ["F", "4i", 0.2651, 0, 0.6575], ["F", "4i", 0.288, 0, 0.1107], ["F", "8j", 0.0178, 0.2236, 0.3043]], "relaxed_in": "r²SCAN", "starting_structure": "a calculated one from the Open Quantum Materials Database"}, "values": {"magnetic_order": "antiferromagnetic", "kind_of_order_is_decided_in_this_method": true, "net_moment_μB_per_formula_unit": 0.0, "site_moments_μB": {"Pd": [1.45, -1.45], "F3": [0.05, -0.05], "F5": [0.05, -0.05]}, "list_of_orders": [{"order": "the ground state's order (spins opposed in half of the Pd–Pd pairs at 5.70 Å and all at 7.44 Å)", "energy_meV_per_magnetic_atom": -5.9}, {"order": "spins opposed in half of the Pd–Pd pairs at 5.70 Å and none at 7.44 Å", "energy_meV_per_magnetic_atom": -5.9}, {"order": "parallel spins", "energy_meV_per_magnetic_atom": 0}, {"order": "spins opposed in none of the Pd–Pd pairs at 5.70 Å and all at 7.44 Å", "energy_meV_per_magnetic_atom": 0.0}, {"order": "spins opposed in all of the Pd–Pd pairs at 5.70 Å and none at 7.44 Å", "energy_meV_per_magnetic_atom": 0.3}]}, "ground_state": {"method": "r²SCAN", "program": "dft", "energy_above_hull_meV_per_atom": 31}, "notes_on_the_results": {"notes": ["By their coarse meshes of k-points, the list's energies can be several meV off.", "Spins are opposed in half of the Pd–Pd pairs at 5.70 Å and in all at 6.78 Å. The spins form alternating (1 1 −1) layers, 4.8 Å apart.", "This is the lowest state found from seven collinear starts. The list's distances and energies, per Pd, are from rougher runs with fewer k-points, on the structure relaxed from parallel spins. With the full k-points, and relaxed only where that promised a gain, this state lies 5.9 meV per Pd below parallel spins. Relaxing this order promised next to no gain, so its structure is the one to which the parallel start relaxed. The list leaves out further states, from +0.3 up.", "Without a U, the gap in r²SCAN of a compound with moments on an open d shell can be several times too narrow."]}}